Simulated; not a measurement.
{"material": "amorphous SiO₂/largely crystalline HfO₂ with an oxide layer of 75% Tc and 25% B", "family": "dipole layers between amorphous silica and largely crystalline hafnia", "design": {"dopant": "B", "codopant": "Tc", "share": 75}, "added_cations_1e14_per_cm2": {"B": 1.81, "Tc": 5.44}, "method": "Learned potentials made this structure. NEP89 quenched the two films, and PET-MAD relaxed them, and then, with every mass set to 25 u, melted the middle of the stack at 5000 K, held it at 3200 K for 4.5 ps, cooled it to 1400 K in 9 ps and then to 100 K, and relaxed it. r²SCAN at 500 eV (PAW, Γ point, dipole correction) then relaxed it for up to 12 steps, towards 0.12 eV/Å. Atoms tagged 0 stayed where the potentials put them, and those tagged 2 moved as one body. The undoped stacks' and crystalline oxides' values were calculated beforehand in the DFT code, with the same PAW files. A threshold shift is the vacuum step of a blank, which is the same stack with a layer of HfO₂, less this stack's. In trials with Tc alone, no chain of bonds joined the silica to the hafnia in 8 of 11 cells. The shift of such a cell is that of two separate faces with the oxide between them, and not of a bonded gate stack.", "check_against_measurements": "This method missed its check: for six elements, differences between mean shifts were 0.32 V off, where 0.25 was allowed and predicting no change gives 0.44. That supports a large change's direction, and not its size. The other quantities are unchecked. No measured shift was compared for B. No measured shift was compared for Tc.", "limits": "There is no silicon channel, gate metal or fixed charge, and the layer was put at the interface by hand. The potentials have no explicit long-range electrostatics. PET-MAD's energies favour large dipoles more than r²SCAN's do, so it probably exaggerates differences between layers. The slab's free faces can set its gap. The melt's height is fixed by an assumed volume for each oxide, which the added thickness mostly repeats.", "note": "This is one small glass. Its step scatters from glass to glass by 0.6 to 1.2 V, depending on the layer, so only the mean of many is a prediction. A state's shares are as the DFT code divides it among the atoms, and another division would give other shares.", "zero_of_the_shifts": "The blank only adds HfO₂ to HfO₂, which should shift nothing, yet its vacuum step lies 0.26 ± 0.05 V from that of the stack with no layer, for an unknown cause. So the zero of these shifts is unsure by about that much, and those from the blank were mostly more negative than the measured ones.", "r2SCAN": {"vacuum_step_hafnia_less_silica_eV": -2.515, "slab_gap_eV": 1.781, "highest_filled_state_shares": {"Si": 0.05, "O": 0.95, "Hf": 0.0, "Tc": 0.0, "B": 0.0}, "lowest_empty_state_shares": {"Si": 0.0, "O": 0.5, "Hf": 0.02, "Tc": 0.48, "B": 0.0}, "threshold_shift_V": 0.72, "largest_force_left_eV_per_angstrom": 0.267, "dopants": {"B": {"effective_coordination_number": 3.44, "oxygen_bond_angstrom": 1.426, "share_of_its_oxygens_on_Si": 0.0, "share_of_its_oxygens_on_Hf": 0.71}, "Tc": {"effective_coordination_number": 3.83, "oxygen_bond_angstrom": 1.717, "share_of_its_oxygens_on_Si": 0.0, "share_of_its_oxygens_on_Hf": 0.33}}, "Si_O_Si_bridges": 48, "oxygens_on_one_Si": 0, "O_O_bonds": 0}, "structure_from_the_learned_potentials": {"cell_angstrom": [10.5, 10.5, 31.0], "elements": "Si O O Si O O Si O O O O O O O O O O O Si Si O Si O O O O Si Si O O Si O O Si Si O Si O Si Si O O O O Si Si O O O O O O O Si Si O O O Si Si Si O O Si O O O Si O O O Si O O O O Hf O O O O Hf O O O O Hf O O O O O O Hf O Hf O O Hf O O O O Hf Hf Hf Hf Hf O Hf Hf Hf Hf O Hf Hf Hf O Hf O O O O Hf O Hf O O O O O O O O O O Hf O O Hf O Hf O O O O O Tc O O O O O O Tc O B Tc O O O Tc O Tc O O O O O O Tc O O O O B", "tags": "00100110100011011001000010011011101100100111100001101101110010010111010111121121111211222212122221221222112121112122112211122111221212221122211211111111111111111111111111111111", "positions_angstrom": [[9.808, 4.388, 5.837], [6.827, 3.411, 7.631], [9.718, 6.637, 11.911], [0.954, 9.727, 6.285], [6.502, 7.398, 5.289], [4.895, 6.726, 9.712], [2.995, 4.509, 9.003], [2.878, 5.903, 8.193], [8.614, 7.599, 9.616], [0.759, 0.532, 5.299], [5.803, 4.938, 5.841], [9.678, 7.114, 7.293], [5.353, 5.572, 12.043], [4.343, 1.07, 11.392], [9.866, 4.404, 7.452], [3.03, 8.347, 9.042], [9.66, 1.252, 11.772], [4.779, 7.23, 7.126], [6.358, 0.833, 6.273], [8.668, 0.209, 11.003], [8.28, 4.0, 5.443], [10.03, 7.358, 5.73], [0.396, 3.266, 5.345], [7.738, 0.859, 7.172], [6.351, 4.468, 9.922], [0.888, 8.255, 5.604], [6.811, 3.658, 6.035], [9.687, 7.871, 10.833], [2.414, 9.867, 11.087], [4.859, 0.7, 6.989], [10.451, 4.026, 8.892], [3.11, 7.295, 11.492], [6.086, 2.934, 12.019], [3.263, 0.778, 7.423], [5.821, 3.374, 8.87], [3.286, 4.824, 10.581], [3.914, 7.117, 8.469], [10.159, 9.804, 7.307], [5.874, 1.568, 11.142], [6.037, 6.415, 6.484], [4.265, 3.652, 8.45], [10.461, 3.838, 12.011], [5.954, 1.922, 9.557], [1.562, 3.842, 8.804], [4.173, 6.121, 11.053], [0.844, 1.93, 6.15], [7.196, 6.24, 7.643], [6.655, 10.052, 5.292], [10.175, 5.834, 5.163], [1.718, 1.888, 11.152], [9.873, 5.188, 9.872], [2.39, 1.992, 6.713], [0.73, 8.035, 10.339], [2.899, 0.851, 10.654], [7.415, 8.677, 5.686], [9.109, 9.228, 11.509], [10.05, 2.694, 9.727], [3.117, 0.941, 9.038], [9.21, 0.554, 7.818], [8.287, 7.394, 8.061], [0.158, 2.4, 11.216], [6.299, 2.237, 5.428], [8.869, 8.301, 5.042], [2.306, 8.368, 10.518], [10.222, 1.77, 7.349], [7.982, 4.765, 11.914], [7.102, 0.519, 11.391], [6.452, 4.443, 11.537], [7.6, 8.695, 7.328], [8.933, 0.294, 9.392], [2.43, 9.941, 6.953], [9.515, 5.078, 11.471], [1.095, 8.057, 19.969], [10.464, 8.101, 15.766], [6.202, 5.427, 22.279], [6.258, 8.949, 25.947], [9.957, 9.415, 20.336], [8.016, 8.723, 20.652], [2.76, 8.951, 25.949], [0.878, 5.708, 20.089], [4.335, 6.616, 17.564], [2.753, 9.484, 20.47], [9.74, 0.079, 22.224], [4.504, 6.546, 23.945], [2.771, 2.61, 22.066], [8.762, 0.798, 19.928], [4.503, 2.548, 25.521], [9.756, 6.51, 25.906], [1.006, 9.27, 24.136], [2.756, 3.696, 25.958], [2.788, 8.227, 15.72], [6.254, 1.255, 25.892], [0.982, 3.154, 20.46], [2.757, 10.386, 24.415], [0.999, 1.3, 23.936], [6.258, 10.386, 24.419], [4.502, 1.295, 23.935], [6.213, 7.893, 21.755], [9.758, 10.39, 24.422], [9.758, 8.953, 25.954], [9.779, 5.434, 22.282], [4.507, 9.268, 24.13], [8.007, 1.299, 23.94], [4.508, 7.802, 25.525], [1.003, 1.582, 21.829], [8.135, 1.402, 21.787], [1.004, 2.548, 25.526], [8.338, 5.738, 18.183], [6.251, 3.697, 25.948], [1.061, 6.783, 21.838], [8.128, 6.967, 21.921], [2.884, 4.025, 20.597], [8.009, 7.802, 25.526], [4.353, 5.546, 20.319], [6.255, 5.136, 24.425], [2.755, 5.137, 24.431], [4.445, 6.797, 21.839], [5.086, 9.169, 16.74], [1.007, 7.804, 25.531], [9.754, 1.257, 25.896], [1.452, 6.718, 17.892], [2.755, 7.952, 21.928], [6.371, 4.995, 18.457], [9.756, 5.14, 24.432], [8.01, 6.548, 23.944], [9.681, 4.102, 20.657], [9.76, 2.621, 22.134], [6.293, 0.537, 22.202], [8.007, 4.022, 24.139], [8.011, 9.271, 24.133], [2.671, 5.377, 22.263], [2.757, 6.509, 25.902], [6.784, 7.662, 18.578], [2.752, 1.255, 25.887], [1.006, 4.023, 24.144], [6.26, 6.506, 25.896], [6.209, 4.495, 20.39], [6.285, 10.228, 19.307], [4.502, 4.019, 24.134], [8.005, 2.55, 25.526], [9.754, 3.699, 25.958], [4.428, 1.364, 21.775], [9.731, 5.55, 16.505], [1.002, 6.551, 23.948], [4.824, 3.068, 20.748], [7.664, 3.166, 20.907], [1.079, 0.163, 20.353], [6.339, 8.67, 19.876], [1.52, 5.984, 15.079], [0.94, 1.761, 17.753], [7.754, 9.386, 15.82], [9.798, 0.588, 15.162], [2.158, 3.376, 15.896], [9.912, 7.951, 21.922], [0.566, 6.631, 16.28], [7.213, 1.426, 14.926], [0.618, 6.87, 19.148], [8.268, 0.489, 15.839], [8.001, 5.767, 20.347], [3.514, 1.226, 16.971], [4.893, 6.21, 15.092], [2.405, 2.46, 17.292], [3.993, 0.445, 20.125], [5.526, 5.519, 16.488], [9.545, 9.8, 18.382], [2.76, 0.075, 22.316], [4.56, 8.27, 20.138], [9.221, 4.135, 18.73], [7.216, 5.916, 16.298], [5.232, 3.889, 16.299], [3.722, 8.286, 17.11], [2.835, 9.157, 18.305], [8.268, 1.173, 17.584], [2.994, 3.55, 18.618], [9.753, 7.069, 18.834], [8.876, 0.449, 18.582]]}, "structure_after_r2SCAN": {"cell_angstrom": [10.5, 10.5, 31.0], "elements": "Si O O Si O O Si O O O O O O O O O O O Si Si O Si O O O O Si Si O O Si O O Si Si O Si O Si Si O O O O Si Si O O O O O O O Si Si O O O Si Si Si O O Si O O O Si O O O Si O O O O Hf O O O O Hf O O O O Hf O O O O O O Hf O Hf O O Hf O O O O Hf Hf Hf Hf Hf O Hf Hf Hf Hf O Hf Hf Hf O Hf O O O O Hf O Hf O O O O O O O O O O Hf O O Hf O Hf O O O O O Tc O O O O O O Tc O B Tc O O O Tc O Tc O O O O O O Tc O O O O B", "tags": "00100110100011011001000010011011101100100111100001101101110010010111010111121121111211222212122221221222112121112122112211122111221212221122211211111111111111111111111111111111", "positions_angstrom": [[9.808, 4.388, 5.837], [6.827, 3.411, 7.631], [9.713, 6.637, 11.918], [0.954, 9.727, 6.285], [6.502, 7.398, 5.289], [4.891, 6.719, 9.709], [2.994, 4.508, 8.998], [2.878, 5.903, 8.193], [8.613, 7.589, 9.619], [0.759, 0.532, 5.299], [5.803, 4.938, 5.841], [9.678, 7.114, 7.293], [5.36, 5.571, 12.032], [4.335, 1.068, 11.389], [9.866, 4.404, 7.452], [3.028, 8.344, 9.045], [9.64, 1.26, 11.771], [4.779, 7.23, 7.126], [6.358, 0.833, 6.273], [8.66, 0.207, 10.996], [8.28, 4.0, 5.443], [10.03, 7.358, 5.73], [0.396, 3.266, 5.345], [7.738, 0.859, 7.172], [6.351, 4.464, 9.912], [0.888, 8.255, 5.604], [6.811, 3.658, 6.035], [9.683, 7.869, 10.833], [2.414, 9.862, 11.086], [4.859, 0.7, 6.989], [10.455, 4.028, 8.889], [3.11, 7.292, 11.489], [6.069, 2.935, 12.0], [3.263, 0.778, 7.423], [5.819, 3.372, 8.863], [3.288, 4.822, 10.575], [3.914, 7.117, 8.469], [10.159, 9.804, 7.307], [5.864, 1.566, 11.129], [6.037, 6.415, 6.484], [4.265, 3.652, 8.45], [10.462, 3.838, 12.017], [5.947, 1.92, 9.549], [1.564, 3.834, 8.803], [4.172, 6.118, 11.05], [0.844, 1.93, 6.15], [7.196, 6.24, 7.643], [6.655, 10.052, 5.292], [10.175, 5.834, 5.163], [1.706, 1.879, 11.138], [9.89, 5.191, 9.877], [2.39, 1.992, 6.713], [0.726, 8.031, 10.346], [2.891, 0.845, 10.65], [7.415, 8.677, 5.686], [9.104, 9.228, 11.504], [10.039, 2.703, 9.73], [3.117, 0.937, 9.039], [9.21, 0.554, 7.818], [8.287, 7.394, 8.061], [0.152, 2.402, 11.215], [6.299, 2.237, 5.428], [8.869, 8.301, 5.042], [2.303, 8.363, 10.516], [10.222, 1.77, 7.349], [7.983, 4.76, 11.894], [7.094, 0.52, 11.387], [6.452, 4.441, 11.522], [7.6, 8.695, 7.328], [8.931, 0.294, 9.393], [2.43, 9.941, 6.953], [9.519, 5.077, 11.468], [1.148, 8.254, 19.375], [10.626, 8.539, 15.388], [6.219, 5.603, 21.71], [6.283, 9.149, 25.373], [9.985, 9.597, 19.697], [8.044, 8.96, 20.141], [2.784, 9.152, 25.375], [0.868, 5.919, 19.527], [4.455, 6.939, 17.006], [2.774, 9.687, 19.874], [9.769, 0.28, 21.649], [4.529, 6.746, 23.371], [2.794, 2.781, 21.494], [8.829, 1.005, 19.362], [4.527, 2.748, 24.947], [9.781, 6.71, 25.332], [1.031, 9.471, 23.562], [2.781, 3.897, 25.385], [3.108, 8.558, 15.045], [6.278, 1.455, 25.318], [1.001, 3.372, 19.924], [2.781, 10.586, 23.842], [1.023, 1.5, 23.362], [6.283, 10.586, 23.845], [4.527, 1.496, 23.362], [6.244, 8.066, 21.178], [9.782, 10.59, 23.848], [9.783, 9.154, 25.38], [9.8, 5.632, 21.712], [4.532, 9.469, 23.556], [8.031, 1.499, 23.366], [4.533, 8.002, 24.952], [1.008, 1.775, 21.256], [8.166, 1.59, 21.215], [1.028, 2.748, 24.952], [8.35, 5.98, 17.582], [6.276, 3.897, 25.375], [1.101, 6.986, 21.265], [8.182, 7.168, 21.35], [2.919, 4.201, 20.042], [8.034, 8.002, 24.952], [4.377, 5.738, 19.756], [6.279, 5.337, 23.851], [2.78, 5.338, 23.858], [4.476, 6.983, 21.268], [5.276, 9.535, 16.305], [1.032, 8.004, 24.957], [9.779, 1.458, 25.323], [1.446, 6.869, 17.33], [2.803, 8.149, 21.331], [6.39, 5.227, 17.912], [9.781, 5.34, 23.858], [8.034, 6.748, 23.37], [9.692, 4.306, 20.079], [9.77, 2.824, 21.568], [6.318, 0.724, 21.638], [8.032, 4.222, 23.565], [8.035, 9.471, 23.56], [2.696, 5.573, 21.695], [2.781, 6.709, 25.328], [6.886, 7.901, 18.021], [2.777, 1.455, 25.313], [1.03, 4.224, 23.57], [6.284, 6.706, 25.323], [6.238, 4.678, 19.836], [6.356, 10.461, 18.788], [4.526, 4.219, 23.56], [8.029, 2.751, 24.952], [9.778, 3.899, 25.384], [4.454, 1.542, 21.199], [9.656, 5.971, 15.849], [1.027, 6.751, 23.374], [4.858, 3.257, 20.203], [7.697, 3.352, 20.315], [1.103, 0.345, 19.777], [6.393, 8.889, 19.319], [1.527, 6.412, 14.48], [0.875, 2.009, 17.393], [7.981, 10.404, 14.682], [10.27, 1.399, 14.796], [1.804, 3.8, 15.511], [9.958, 8.15, 21.332], [0.576, 6.967, 15.724], [7.841, 2.643, 14.471], [0.633, 7.068, 18.584], [8.644, 1.36, 15.198], [8.023, 5.97, 19.782], [3.3, 1.553, 16.178], [4.707, 6.169, 14.628], [2.254, 2.746, 16.756], [4.042, 0.623, 19.539], [5.496, 5.586, 15.984], [9.496, 10.01, 17.774], [2.792, 0.258, 21.732], [4.628, 8.476, 19.52], [9.261, 4.407, 18.128], [7.158, 5.984, 15.668], [5.168, 3.954, 15.938], [3.905, 8.608, 16.51], [2.872, 9.346, 17.686], [8.406, 1.552, 17.045], [3.026, 3.73, 18.071], [9.763, 7.318, 18.293], [8.918, 0.706, 17.995]]}, "run_times": ["melt and quench of 2 cells with the learned potential PET-MAD, 64 runs (176 atoms): 3,810 to 7,221 s each on 4 vCPUs (AMD EPYC).", "r²SCAN relaxation, 127 runs (176 atoms): 197 to 989 s each on 16 vCPUs (AMD EPYC, Intel Xeon).", "HSE06 single point, 3 runs (176 atoms): 1,290 to 1,454 s each on 16 vCPUs (AMD EPYC, Intel Xeon)."]}